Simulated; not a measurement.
{"formula": "FeSbTe", "space_group": "P2_1/c", "property": "orbital make-up of the electronic states", "method": {"name": "r²SCAN, with Löwdin's projections of the states", "program": "our DFT code", "known_error": "In our tests on 61 crystals, our DFT code and VASP agreed within 0.05 eV on a centre and 1 point on a share nine times in ten, but another choice of orbitals often changes a share by 10 to 60% of itself, and typically moves a centre by 0.1 eV, or by 0.3 for an early metal's d and 0.7 for a metal's p."}, "notes": ["Our DFT code projects the states on free atoms' orbitals, made orthogonal by Löwdin's method, and our own script averages over energy, so counts and shares are approximate.", "A shell's centre is the mean energy of the middle 80% of its filled states, over all its element's atoms, and its marks are the means around their 10% and 90% points. Its count includes its share of the bonds, so a formally empty shell has one too.", "Energies are from the valence-band top, and states are counted down to −12 eV, or −17 for Sb 5s, Sb 5p, Te 5s and Te 5p. A shell may have gaps between its marks, so its centre is a mean and needn't be a level. Weight in a distant band can pull a mark far out, and the centre too.", "The shares of the highest filled and the lowest empty state are means over any states that are degenerate with them. Those within 0.3 eV can differ, since a flatter band nearby can outweigh that state.", "The rest of the states lies in shells that aren't named, such as most elements' outer s, or in no orbital, as between the atoms. Most metals' empty p shells aren't projected on, so their neighbours' counts and shares take in part of that weight.", "These states are calculated without spin–orbit coupling, which would split Sb 5p and Te 5p.", "The remaining notes are on the crystal's structure and ground state.", "A crystal with this formula and space group has been made, but this one began from another, predicted structure, and needn't have the same arrangement of atoms."], "caution": "The crystal's structure or ground state is in some doubt; see the notes after the results.", "values": {"filled_shells": {"Fe 3d": {"electrons_per_atom": 7.1, "centre_eV": -1.11, "lower_mark_eV": -3.1, "upper_mark_eV": -0.3}, "Sb 5s": {"electrons_per_atom": 1.7, "centre_eV": -9.13, "lower_mark_eV": -11.3, "upper_mark_eV": -5.0}, "Sb 5p": {"electrons_per_atom": 3.3, "centre_eV": -3.05, "lower_mark_eV": -7.0, "upper_mark_eV": -0.9}, "Te 5s": {"electrons_per_atom": 1.8, "centre_eV": -11.57, "lower_mark_eV": -13.0, "upper_mark_eV": -7.3}, "Te 5p": {"electrons_per_atom": 4.2, "centre_eV": -3.42, "lower_mark_eV": -6.4, "upper_mark_eV": -1.0}}, "shares_within_0.3_eV_of_the_valence_band_top_percent": {"Fe 3d": 82, "Te 5p": 9, "Sb 5p": 6, "the rest": 3}, "shares_within_0.3_eV_of_the_conduction_band_bottom_percent": {"Fe 3d": 69, "Sb 5p": 16, "Te 5p": 8, "Te 5s": 3, "Sb 5s": 2, "the rest": 3}, "shares_of_the_highest_filled_state_percent": {"Fe 3d": 74, "Te 5p": 11, "Sb 5p": 10, "Sb 5s": 1, "the rest": 4}, "shares_of_the_lowest_empty_state_percent": {"Fe 3d": 77, "Sb 5p": 14, "Te 5p": 3, "Te 5s": 3, "the rest": 2}}, "structure": {"cell": {"a": 6.491, "b": 6.371, "c": 6.554, "beta": 114.84}, "sites": [["Fe", "4e", 0.2305, -0.0004, 0.2154], ["Sb", "4e", 0.1474, 0.1504, 0.8387], ["Te", "4e", 0.3518, 0.6341, 0.1273]], "relaxed_in": "r²SCAN", "starting_structure": "a guess, made by putting other elements into a known structure and scaling its cell"}, "ground_state": {"method": "r²SCAN", "program": "our DFT code", "energy_above_hull_meV_per_atom": 111, "magnetic_order": "none"}, "notes_on_the_results": {"notes": ["The remaining notes are on the crystal's structure and ground state.", "Another structure of this formula, one from the Materials Project in space group P2_1/c too but with its atoms arranged differently, lies 28 meV per atom below the crystal.", "Without spin–orbit coupling, a narrow gap in r²SCAN of a compound of Sb, Te, Hg or Tl can be too wide as well as too narrow."]}, "run_times": {"this_property": ["Our DFT code, r²SCAN single point with density of states (12 atoms, 5×5×5 k-mesh, 900-point k-mesh for the density of states): 50 s on 16 vCPUs (Intel Xeon)."]}}